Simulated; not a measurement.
{"formula": "La8P3OTe4", "space_group": "R-3m", "property": "Bader charges", "method": {"name": "r²SCAN+rVV10, with Bader's analysis of the density", "program": "our DFT code", "known_error": "In our tests on over 100 crystals, our DFT code's and VASP's mean charges of an element differed by 0.01 e in the median, and by about 0.3 e at most, in perchlorates, where our DFT code's match a calculation with all the electrons."}, "notes": ["A Bader charge is not an oxidation state: in a salt it's usually smaller, and in an alloy it also counts how the atoms share the space.", "Our own script averages the atoms' charges, and gives any maximum of the density on a bond between two like atoms of a non-metal or metalloid to those atoms.", "Electrons between the atoms, as in an electride, count as an atom's unless the density has a maximum there.", "The values leave out spin–orbit coupling."], "values": {"mean_charges_e": {"La": 1.56, "P": -1.9, "O": -1.49, "Te": -1.32}, "mean_basin_volumes_Å3": {"La": 23.6, "P": 31.6, "O": 18.1, "Te": 40.8}}, "structure": {"cell": {"a": 8.523, "c": 22.153}, "sites": [["La", "6c", 0, 0, 0.2387], ["La", "18h", 0.16, 0.84, 0.5688], ["P", "9d", 0.5, 0, 0.5], ["O", "3b", 0, 0, 0.5], ["Te", "3a", 0, 0, 0], ["Te", "9e", 0.5, 0, 0]], "relaxed_in": "r²SCAN+rVV10", "starting_structure": "a calculated one from the Alexandria database"}, "ground_state": {"method": "r²SCAN+rVV10", "program": "our DFT code", "energy_above_hull_meV_per_atom": 96, "magnetic_order": "none"}, "run_times": {"this_property": ["Our DFT code, r²SCAN+rVV10 single point with Bader charges (16 atoms, 448 k-points): 37 s on 16 vCPUs (Intel Xeon)."]}}